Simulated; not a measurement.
{"formula": "MoC", "space_group": "P6_3/mmc", "property": "relaxed structure and ground state", "method": {"name": "r²SCAN+D3", "program": "dft", "in_general": "The crystal is relaxed with density functional theory in a plane-wave PAW code, using r²SCAN+D3, with spin. That is r²SCAN, a meta-GGA functional, with the D3(BJ) correction for dispersion forces. DFT starts from a learned potential's guess (PET-MAD or PET-OMat) where that lies near the starting structure, and from the starting structure too where the guess goes far. A few collinear magnetic orders are tried wherever a moment survives, and the relaxation keeps the starting symmetry unless such an order lowers it. All this is at 0 K, for perfectly ordered crystals, without zero-point energy, spin–orbit coupling or a Hubbard U. D3 adds an attraction between pairs of atoms, whose strength goes by their elements and their numbers of neighbours. It is used with Becke–Johnson damping and without its three-body term. D4 has one, but its pair terms differ too, since they depend on charges and have other fitted numbers. In the binding between layers, chains or molecules, that difference outweighed the triples in about half of 38 crystals that we compared. For some elements the pairs' strength can change abruptly with the number of neighbours, which put steps of up to 75 meV per atom in the energies of their measured crystals as we scaled the cells. Such steps turned up with Cr, Mn, Fe, Co, Ni, Ge, Mo, Tc, Ru, Pd, In, Sn, W, Re, Tl and Pb, though seldom with some of them."}, "notes": ["The dispersion term of r²SCAN+D3 can change abruptly with an atom's number of neighbours. As we scaled measured crystals' cells, this put steps of up to 13 meV per atom in the energies of some with Mo. We didn't check this crystal or its elements' references for such a step. One could make its cell and energy wrong."], "values": {"volume_Å3_per_atom": 10.35, "density_g_per_cm3": 8.66, "formation_energy_eV_per_atom": 0.059, "band_gap_eV": 0.0, "magnetic_order": "none"}, "structure": {"cell": {"a": 3.005, "c": 10.587}, "sites": [["Mo", "4f", "1/3", "2/3", 0.6198], ["C", "2a", 0, 0, 0], ["C", "2c", "1/3", "2/3", 0.25]], "relaxed_in": "r²SCAN+D3", "starting_structure": "a calculated one from the Materials Project", "before_relaxation": {"space_group": "P6_3/mmc", "cell": {"a": 2.993, "c": 10.93}, "sites": [["Mo", "4f", "1/3", "2/3", 0.6212], ["C", "2a", 0, 0, 0], ["C", "2c", "1/3", "2/3", 0.25]]}}, "notes_on_the_results": {"notes": ["Relaxed MoC: space group P6_3/mmc, 8 atoms in the primitive cell, 10.35 Å³ per atom, 8.66 g/cm³", "Neighbours: Mo has 6 C (3 at 2.15 and 3 at 2.22 Å) and 10 Mo (1 at 2.76, 6 at 3.01 and 3 at 3.07 Å) [MoC₆ octahedron, angles 85 to 93°]. C1 has 6 Mo at 2.15 Å. C2 has 6 Mo at 2.22 Å.", "DFT ends in this structure both from the starting structure and from a learned potential's guess.", "Formation energy: 0.059 eV per atom, from bcc Mo (space group Im-3m) and graphite (space group P6_3/mmc).", "Magnetism: no moments. No lower state came from starting with parallel or opposed spins.", "Band gap (r²SCAN+D3): none, so it is a metal. The density of states at the Fermi level, averaged over about 0.1 eV, is 0.66 per eV per atom."]}, "run_times": {"this_calculation": ["The learned potential PET-MAD, first guess at the structure, which DFT may not use (8 atoms): 12 s on 4 vCPUs (AMD EPYC).", "r²SCAN+D3 single point, 10 runs (8 atoms): from 3 s (576 k-points, light settings) to 7 s (576 k-points, spin-polarised, light settings) on 4 vCPUs (AMD EPYC), summing to 51 s.", "r²SCAN+D3 single point, 2 runs (16 atoms, 288 k-points, spin-polarised, light settings): 6 to 9 s each on 16 vCPUs.", "r²SCAN+D3 relaxation, 2 runs (8 atoms): 4 s (243 k-points, 6 steps) and 8 s (576 k-points, 9 steps) on 4 vCPUs (AMD EPYC).", "r²SCAN+D3 relaxation (8 atoms, 1,280 k-points, 6 steps): 17 s on 16 vCPUs (AMD EPYC).", "r²SCAN+D3 single point with band energies (8 atoms, 676 k-points, bands at 226 k-points): 7 s on 4 vCPUs (AMD EPYC).", "s-dftd3, D3 dispersion energies at several volumes (8 atoms): 1 s on 4 vCPUs (AMD EPYC).", "Together these used 14 vCPU-minutes."]}}